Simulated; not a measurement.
{"formula": "Ge4Se3S", "space_group": "Pmn2_1", "property": "Pockels effect", "method": {"name": "r²SCAN perturbation theory for χ⁽²⁾, the Raman tensors, the Born charges and the vibrations at Γ, in a clamped cell at 0 K and at low optical frequency", "program": "The DFT code, with our own scripts for combining those by Veithen, Gonze and Ghosez's formula", "known_error": "In our tests of χ⁽²⁾, from which the electrons' part follows, on CdTe, ZnGeP₂, GaAs and ZnO, whose gaps in r²SCAN are under 1.5 eV, the largest entries were 1.2, 1.2, 1.35 and 3.2 times those measured with infrared light (ZnO's by Zu et al., arXiv:2304.14532), and a smaller entry was far rougher."}, "notes": ["The electrons' response keeps r²SCAN's own gap, which is about 1.0 eV on its k-mesh, though a mesh can miss the band edges. The electrons' part of r doesn't rest on the vibrations, and is given for its own best directions."], "values": {"largest_r_pm_per_V": null, "largest_n3r_pm_per_V": null, "largest_n3r_over_the_permittivity_along_the_field_pm_per_V": null, "largest_electrons_part_pm_per_V": 8.5, "refractive_indices_for_light_polarised": {"along a": 5.212, "along b": 4.181, "along c": 4.274}}, "structure": {"cell": {"a": 11.241, "b": 5.733, "c": 5.728}, "sites": [["Ge", "2a", 0, 0.2075, 0], ["Ge", "2a", 0, 0.7789, 0.5245], ["Ge", "4b", 0.2488, 0.7232, 0.0049], ["Se", "2a", 0, 0.2253, 0.4562], ["Se", "4b", 0.2499, 0.2704, 0.9542], ["S", "2a", 0, 0.7882, 0.9498]], "relaxed_in": "r²SCAN", "starting_structure": "a calculated one from the Alexandria database"}, "ground_state": {"method": "r²SCAN", "program": "dft", "energy_above_hull_meV_per_atom": 94, "magnetic_order": "none"}, "notes_on_the_results": {"notes": ["No r is given. A vibration at Γ is imaginary, at 80i cm⁻¹, so in r²SCAN the crystal would distort, unless zero-point motion or heat holds it. The ions' response is given only at a minimum. That vibration's kinetic energy is 58% Ge, 22% Se and 20% S. Moving the atoms along the vibration at 80i cm⁻¹ would lower the space group to Pc.", "The remaining notes are on the crystal's structure and ground state.", "At its size, the gap in r²SCAN is typically 20 to 40% too narrow, by our tests, and can be under half the real one."]}, "run_times": {"this_property": ["r²SCAN DFPT Raman tensors and χ⁽²⁾ with their ground state (16 atoms, 32 k-points, 726-point k-mesh for the density and further k-points of its own for the field's response): 44 min on 16 vCPUs (AMD EPYC).", "r²SCAN DFPT Γ-point phonons, permittivity and Born charges with their ground state (16 atoms, 64 k-points, 512-point k-mesh for the density and further k-points of its own for the field's response): 12 min on 16 vCPUs (AMD EPYC).", "Together these used 15 vCPU-hours."]}}